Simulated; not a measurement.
{"formula": "Hf2NiRhCu2Al2", "space_group": "P-4m2", "property": "relaxed structure and formation energy", "method": {"name": "r²SCAN", "program": "dft", "known_error": "On alloys and other crystals with few anions or none in our tests, it missed measured formation enthalpies by 0.05 eV per atom and volumes by 1.5% on average. Its competing phases and elements may have used any of our builds. Put on one zero, their energies agreed within 0.13 meV per atom in nine of ten, but about one magnetic run in fifty ended in another state."}, "notes": ["A learned potential took the relaxation's first steps, and DFT finished it. No distortion of lower symmetry was looked for, except any that an order of spins or orbitals brings, so the crystal may be unstable against one.", "The values with spin–orbit coupling rest on a further run, with no atom moved. All the others leave it out.", "The hull is built from a list of measured and predicted phases of these elements, in the same method. Most of those were relaxed by a learned potential and then loosely by DFT, which in a few left the potential's cell as it was.", "In our tests the cohesive energies of 22 transition metals missed by 0.4 eV per atom on average, and a compound carries its elements' errors in proportion.", "The states at the Fermi level are averaged over about 0.1 eV.", "A label such as Cu1 counts that element's sites, in the structure's order.", "Our list of phases has no other structure of this formula, so none was compared."], "values": {"formation_energy_eV_per_atom": -0.587, "energy_above_hull_meV_per_atom": 45, "cohesive_energy_eV_per_atom": 5.31, "band_gap_eV": 0.0, "states_at_fermi_level_per_eV_per_atom": 0.54, "unenhanced_sommerfeld_coefficient_mJ_per_K2_per_mol_of_atoms": 1.27, "density_g_per_cm3": 9.9, "volume_Å3_per_atom": 14.66, "magnetic_order": "none", "formation_energy_with_spin_orbit_eV_per_atom": -0.588, "band_gap_with_spin_orbit_eV": 0.0, "states_at_fermi_level_with_spin_orbit_per_eV_per_atom": 0.54, "dimensions_of_bonding": 3, "is_polar": false, "nearest_neighbours_Å": {"Hf–Cu": 2.64, "Hf–Ni": 2.64, "Cu–Al": 2.66, "Ni–Al": 2.66, "Rh–Al": 2.68}, "neighbours": {"Hf": "2 Ni at 2.64 Å, 4 Cu (2 at 2.64 and 2 at 2.70 Å), 2 Rh at 2.70 Å and 6 Al (1 at 3.03, 4 at 3.08 and 1 at 3.16 Å)", "Ni": "4 Hf at 2.64 Å, 4 Al at 2.66 Å and 6 Cu (4 at 3.08 and 2 at 3.09 Å)", "Rh": "4 Al at 2.68 Å, 4 Hf at 2.70 Å and 6 Cu (4 at 3.08 and 2 at 3.09 Å)", "Cu1": "4 Hf at 2.64 Å, 4 Al at 2.66 Å, 4 Ni at 3.08 Å and 2 Rh at 3.09 Å", "Cu2": "4 Al at 2.68 Å, 4 Hf at 2.70 Å, 4 Rh at 3.08 Å and 2 Ni at 3.09 Å", "Al": "2 Ni at 2.66 Å, 4 Cu (2 at 2.66 and 2 at 2.68 Å), 2 Rh at 2.68 Å and 6 Hf (1 at 3.03, 4 at 3.08 and 1 at 3.16 Å)"}, "lowest_mixture_of_other_formulas": [{"formula": "Hf6Cu16Al7", "space_group": "Fm-3m", "share_of_atoms": 0.342, "formation_energy_eV_per_atom": -0.364, "structure_is_by_analogy": true}, {"formula": "Rh2HfAl", "space_group": "I4/mmm", "share_of_atoms": 0.25, "formation_energy_eV_per_atom": -1.094, "structure_is_from": "OQMD"}, {"formula": "HfNiAl", "space_group": "P-62m", "share_of_atoms": 0.195, "formation_energy_eV_per_atom": -0.674, "structure_is_from": "the Materials Project"}, {"formula": "Hf2Ni3CuAl2", "space_group": "P3m1", "share_of_atoms": 0.16, "formation_energy_eV_per_atom": -0.591, "structure_is_from": "OQMD"}, {"formula": "Hf2Cu7", "space_group": "C2/m", "share_of_atoms": 0.053, "formation_energy_eV_per_atom": -0.168, "structure_is_by_analogy": true}], "energy_above_that_mixture_meV_per_atom": 45}, "structure": {"cell": {"a": 4.355, "c": 6.187}, "sites": [["Hf", "2g", 0, 0.5, 0.2415], ["Ni", "1a", 0, 0, 0], ["Rh", "1c", 0.5, 0.5, 0.5], ["Cu", "1b", 0.5, 0.5, 0], ["Cu", "1d", 0, 0, 0.5], ["Al", "2g", 0, 0.5, 0.7521]], "relaxed_in": "r²SCAN", "before_relaxation": {"source": "a calculated one from the Open Quantum Materials Database", "space_group": "P-4m2", "cell": {"a": 4.378, "c": 6.229}, "sites": [["Hf", "2g", 0, 0.5, 0.2423], ["Ni", "1a", 0, 0, 0], ["Rh", "1c", 0.5, 0.5, 0.5], ["Cu", "1b", 0.5, 0.5, 0], ["Cu", "1d", 0, 0, 0.5], ["Al", "2g", 0, 0.5, 0.7528]]}}, "notes_on_the_results": {"notes": ["The formation energy is relative to hcp Hf, ferromagnetic fcc Ni, fcc Rh, fcc Cu and fcc Al.", "No lower state came from starting with parallel or opposed spins."]}, "run_times": {"relaxation_and_ground_state": ["The learned potential PET-OMat, first guess at the structure, which DFT may not use (8 atoms): 8 s on 4 vCPUs (AMD EPYC).", "r²SCAN single point, 9 runs: from 11 s (8 atoms, 256 k-points, light settings) to 42 s (16 atoms, 128 k-points, spin-polarised, light settings) on 4 vCPUs (AMD EPYC), summing to 3.5 min.", "r²SCAN single point (16 atoms, 128 k-points, spin-polarised, light settings): 20 s on 16 vCPUs (AMD EPYC).", "r²SCAN relaxation (8 atoms, 288 k-points, 4 steps): 23 s on 4 vCPUs (AMD EPYC).", "r²SCAN single point with band energies (8 atoms, 392 k-points, bands at 186 k-points): 29 s on 4 vCPUs (AMD EPYC).", "r²SCAN single point with density of states (8 atoms, 245 k-points, 1,960-point k-mesh for the density of states): 29 s on 4 vCPUs (AMD EPYC).", "r²SCAN+SOC single point with density of states (8 atoms, 245 k-points, 1,960-point k-mesh for the density of states): 34 s on 16 vCPUs (AMD EPYC).", "Together these used 35 vCPU-minutes."]}}